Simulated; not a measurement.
{"formula": "Cs3Rb2(O2)4", "space_group": "C2/m", "property": "magnetic ground state among collinear orders", "method": {"name": "r²SCAN+rVV10", "program": "dft", "known_error": "On oxides and halides that come out as metals without a U in our tests, it told rightly whether a magnet has a net moment or is an antiferromagnet in 25 of 44, and gave moments to 32 of 38 that have no magnetic order. Its competing phases and elements may have used any of our builds. Put on one zero, their energies agreed within 0.13 meV per atom in nine of ten, but about one magnetic run in fifty ended in another state."}, "notes": ["The moments are spins alone, and a site's is that within a sphere whose radius is about 0.4 of its atom's shortest bond.", "A label such as O1 counts that element's sites, in the structure's order.", "r²SCAN+rVV10 can give a metal moments that are too large, or that the real one lacks, and can choose the wrong order."], "caution": "Some of these results are doubtful; see the notes after them.", "values": {"magnetic_order": "ferromagnetic", "kind_of_order_is_decided_in_this_method": false, "net_moment_μB_per_formula_unit": 3.0, "magnetisation_T": 0.11, "site_moments_μB": {"O1": 0.32, "O2": 0.32, "O3": 0.17}, "spin_polarisation_at_fermi_level_percent": -100, "whole_band_gap_of_the_insulating_spin_eV": 3.49, "list_of_orders": [{"order": "parallel spins", "energy_meV_per_magnetic_atom": 0}, {"order": "spins opposed in all of the O1–O1 pairs at 3.60 Å, half of the O1–O3 pairs at 3.76 Å and half of the O2–O3 pairs at 4.10 Å", "energy_meV_per_magnetic_atom": 1.1}, {"order": "spins opposed in none of the O1–O1 pairs at 3.60 Å, none of the O1–O3 pairs at 3.76 Å and all of the O2–O3 pairs at 4.10 Å", "energy_meV_per_magnetic_atom": 1.5}]}, "structure": {"cell": {"a": 10.908, "b": 9.541, "c": 7.984, "beta": 132.65}, "sites": [["Cs", "2a", 0, 0, 0], ["Cs", "4h", 0, 0.2696, 0.5], ["Rb", "4i", 0.3322, 0, 0.9573], ["O", "4i", 0.1626, 0, 0.495], ["O", "4i", 0.3161, 0, 0.5727], ["O", "8j", 0.1927, 0.2166, 0.0001]], "relaxed_in": "r²SCAN+rVV10", "starting_structure": "a calculated one from the Alexandria database"}, "ground_state": {"method": "r²SCAN+rVV10", "program": "dft", "energy_above_hull_meV_per_atom": 45}, "notes_on_the_results": {"notes": ["By their coarse meshes of k-points, the list's energies can be several meV off.", "The polarisation is averaged over about 0.1 eV, and is negative since it favours the minority spin.", "The magnetic order is undecided, since the lowest states are too close to rank with confidence. One of them has a net moment of 1.0 μB per formula unit, and the values are for another.", "This is the lowest state found from 15 collinear starts. The list's distances and energies, per O, are from rougher runs with fewer k-points, on the structure relaxed from parallel spins. With the full k-points, and relaxed only where that promised a gain, the best other state lies 1.1 meV per O higher. The list leaves out further states, from +1.8 up.", "It is a half-metal, with its gap in the majority spin. The crystal's O₂ or O₃ groups have unpaired electrons, which r²SCAN+rVV10 spreads into a band. The superoxides of K, Rb and Cs are really insulators (Kováčik et al., 2012, arXiv:1206.1423), and this crystal may well be one too."]}}